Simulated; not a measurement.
{"formula": "Ca5(PO4)3Cl", "space_group": "P6_3/m", "property": "band gap under pressure", "method": {"name": "r²SCAN, from cells of slightly less and more volume with the shape and atoms relaxed, at 0 K", "program": "dft", "known_error": "In our tests of r²SCAN on nine mostly stiff crystals without moments, the gap's dE/d ln V was on average 1.0 eV from the measured one and its dE/dP 7 meV per GPa, though a soft crystal's error per GPa can be many times that."}, "notes": ["The remaining notes are on the crystal's structure and ground state.", "The gap in r²SCAN is typically 20 to 30% too narrow, by our tests."], "values": {"gap_slope_with_pressure_meV_per_GPa": 51.7, "gap_slope_with_log_volume_eV": -3.84, "least_direct_gap_slope_with_log_volume_eV": -3.79, "hydrostatic_bulk_modulus_GPa": 74.3}, "measured": ["Measured on Ca5(PO4)3Cl (chlorapatite): bulk modulus 93 GPa."], "structure": {"cell": {"a": 9.709, "c": 6.674}, "sites": [["Ca", "4f", "1/3", "2/3", 0.0046], ["Ca", "6h", 0.2627, 0.0167, 0.25], ["P", "6h", 0.4121, 0.3792, 0.25], ["O", "6h", 0.1458, 0.6472, 0.25], ["O", "6h", 0.5344, 0.131, 0.25], ["O", "12i", 0.0855, 0.3554, 0.5644], ["Cl", "2b", 0, 0, 0]], "relaxed_in": "r²SCAN", "starting_structure": "a calculated one from the Materials Project"}, "ground_state": {"method": "r²SCAN", "program": "dft", "energy_above_hull_meV_per_atom": 0, "band_gap_eV": 6.18, "magnetic_order": "none"}, "notes_on_the_results": {"notes": ["With 2% less and more volume (steps of 0.02 in ln V), and the shape and atoms relaxed, the pressure changes by +1.54 and −1.43 GPa, which is a bulk modulus of 74.3 GPa. Each 1% of volume changes a by 0.46% and c by 0.08%.", "The r²SCAN gap changes by +74 meV when squeezed and by −80 meV when stretched, so dE/d ln V is −3.84 eV and dE/dP is 51.7 meV per GPa.", "The least direct gap changes by +72 meV when squeezed and by −80 meV when stretched, so its dE/d ln V is −3.79 eV and its dE/dP is 51.1 meV per GPa."]}, "run_times": {"this_property": ["r²SCAN relaxation in a fixed cell, 5 runs (42 atoms, 96 k-points): from 17 s (2 steps) to 37 s (5 steps) on 16 vCPUs (AMD EPYC), summing to 2.1 min.", "r²SCAN single point with band energies, 3 runs (42 atoms, 36 k-points, bands at 31 k-points): 18 to 19 s each on 16 vCPUs (AMD EPYC), summing to 55 s.", "Together these used 48 vCPU-minutes."]}}